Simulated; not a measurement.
{"formula": "RbNaAgAs", "space_group": "P2_1/m", "property": "band gap", "method": {"name": "HSE06, without phonons or spin–orbit coupling, but for the values that name the coupling", "program": "dft", "known_error": "In our tests on 80 compounds of Cu or Ag, HSE06 missed the measured gap by 0.35 eV on average, and was usually too narrow."}, "notes": ["HSE06's band edges were sought on its k-mesh, at points where the ground state's bands lie at or near their edges, and where its own levels pointed to a narrower gap. So a place that symmetry doesn't fix is usually taken from those bands, and is only rough.", "Coordinates of k are in the reciprocal axes of the conventional cell."], "values": {"band_gap_eV": 1.37, "gap_type": "indirect", "valence_top_at": "zone-boundary point k = (0, 0, 0.5)", "conduction_bottom_at": "Γ", "least_direct_gap_eV": 1.75, "least_direct_gap_at": "near k = (0, 0, 0.2)", "band_gap_with_spin_orbit_eV": 1.32}, "structure": {"cell": {"a": 5.873, "b": 5.689, "c": 6.765, "beta": 104.33}, "sites": [["Rb", "2e", 0.4402, 0.25, 0.8142], ["Na", "2e", 0.8167, 0.25, 0.5065], ["Ag", "2a", 0, 0, 0], ["As", "2e", 0.2224, 0.25, 0.2966]], "relaxed_in": "r²SCAN+rVV10", "starting_structure": "a calculated one from the Open Quantum Materials Database"}, "ground_state": {"method": "r²SCAN+rVV10", "program": "dft", "energy_above_hull_meV_per_atom": 26, "band_gap_eV": 1.08, "magnetic_order": "none"}, "notes_on_the_results": {"notes": ["The gap with spin–orbit coupling is HSE06's, less the 0.05 eV that the coupling takes from the gap in r²SCAN on this structure."]}, "run_times": {"this_property": ["HSE06 single point with band energies (8 atoms, 80 k-points, bands at 5 k-points): 21 s on 16 vCPUs (Intel Xeon).", "r²SCAN single point, 2 runs (8 atoms): 10 s (40 k-points) and 29 s (200 k-points) on 4 vCPUs (Intel Xeon).", "r²SCAN single point with band energies, 4 runs (8 atoms, 40 k-points): from 8 s (bands at 10 k-points) to 21 s (bands at 114 k-points) on 4 vCPUs (Intel Xeon), summing to 60 s.", "r²SCAN+SOC single point with band energies (8 atoms, 40 k-points, with a search for the band edges over many further k-points): 12 s on 16 vCPUs (Intel Xeon).", "Together these used 15 vCPU-minutes.", "Of these, the runs added for a study of the band edges with spin–orbit coupling (methods run: r²SCAN, r²SCAN+SOC) used 9.8 vCPU-minutes.", "A calculation may also rest on runs that weren't added for it."]}}